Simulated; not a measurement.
{"formula": "Ba2Sc2Sn2O", "space_group": "I4/mmm", "property": "orbital make-up of the electronic states", "method": {"name": "r²SCAN, with Löwdin's projections of the states", "program": "our DFT code", "known_error": "In our tests on 61 crystals, our DFT code and VASP agreed within 0.05 eV on a centre and 1 point on a share nine times in ten, but another choice of orbitals often changes a share by 10 to 60% of itself, and typically moves a centre by 0.1 eV, or by 0.3 for an early metal's d and 0.7 for a metal's p."}, "notes": ["Our DFT code projects the states on free atoms' orbitals, made orthogonal by Löwdin's method, and our own script averages over energy, so counts and shares are approximate.", "A shell's centre is the mean energy of the middle 80% of its filled states, over all its element's atoms, and its marks are the means around their 10% and 90% points. Its count includes its share of the bonds, so a formally empty shell has one too.", "What a shell has below the lowest energy that is counted, as in the 2s bands of N, O and F, is left out, so its count can be short.", "Energies are from the Fermi level, and states are counted down to −12 eV, or −17 for Ba 5p and Sn 5s. A shell may have gaps between its marks, so its centre is a mean and needn't be a level. Weight in a distant band can pull a mark far out, and the centre too.", "Densities of states are of both spins, and are converged to about 5%, except beside narrow peaks and in dips. Those at the Fermi level are averaged over about 0.1 eV, so beside a steep edge they take in its tail.", "The rest of the states lies in shells that aren't named, such as most elements' outer s, or in no orbital, as between the atoms. Most metals' empty p shells aren't projected on, so their neighbours' counts and shares take in part of that weight.", "The empty d shell of Ba is projected on for the shares, and not for the counts.", "The d shells of Ba and Sc are wide enough to take in part of the neighbours' states, so their weight in the filled states and at the Fermi level can be too high.", "These states are calculated without spin–orbit coupling, which would split Ba 5p and Sn 5p."], "caution": "Some of these results are doubtful; see the notes after them.", "structure": {"cell": {"a": 4.629, "c": 18.158}, "sites": [["Ba", "4e", 0, 0, 0.1677], ["Sc", "4c", 0, 0.5, 0], ["Sn", "4e", 0, 0, 0.3885], ["O", "2a", 0, 0, 0]], "relaxed_in": "r²SCAN", "starting_structure": "a calculated one from the Alexandria database"}, "values": {"filled_shells": {"Ba 5p": {"electrons_per_atom": 6.0, "centre_eV": -14.13, "lower_mark_eV": -14.3, "upper_mark_eV": -13.9}, "Sc 3d": {"electrons_per_atom": 1.6, "centre_eV": -2.57, "lower_mark_eV": -6.2, "upper_mark_eV": -1.0}, "Sn 5s": {"electrons_per_atom": 1.6, "centre_eV": -7.26, "lower_mark_eV": -7.9, "upper_mark_eV": -5.5}, "Sn 5p": {"electrons_per_atom": 3.8, "centre_eV": -1.73, "lower_mark_eV": -2.8, "upper_mark_eV": -0.9}, "O 2p": {"electrons_per_atom": 5.1, "centre_eV": -5.22, "lower_mark_eV": -5.9, "upper_mark_eV": -4.5}}, "states_at_the_fermi_level_per_eV_per_atom": 0.008, "mean_states_per_eV_per_atom_in_ranges_from_the_fermi_level": {"−1.5 to 0 eV": 0.52, "−0.3 to 0 eV": 0.003, "0 to 0.3 eV": 0.4, "0 to 1.5 eV": 0.91}, "shares_at_the_fermi_level_percent": {"Sc 3d": 51, "Sn 5p": 30, "Ba 5d": 10, "O 2p": 2, "Sn 5s": 1, "the rest": 5}, "states_at_the_fermi_level_per_eV_per_atom_of_its_element": {"Ba 5d": 0.003, "Sc 3d": 0.014, "Sn 5s": 0.0, "Sn 5p": 0.008, "O 2p": 0.001}}, "ground_state": {"method": "r²SCAN", "program": "our DFT code", "energy_above_hull_meV_per_atom": 18, "magnetic_order": "none"}, "notes_on_the_results": {"notes": ["Averaged over about 0.1 eV, the curve that gives the ranges' means has 0.059 at its own Fermi level, so the figures at the Fermi level depend much on how the states are smeared and sampled.", "Within 1.5 eV of the Fermi level the density of states, per eV and atom and averaged over about 0.1 eV, is highest (1.79) at −1.45 eV. It stays above half of that from −1.58 to −1.27 eV, which reaches beyond those 1.5 eV. Within 1.5 eV of the Fermi level it is lowest (0.003) at −0.15 eV.", "The remaining notes are on the crystal's structure and ground state.", "The ground state's bands, in r²SCAN, touch or overlap only slightly, and that functional can close a real gap."]}, "run_times": {"this_property": ["Our DFT code, r²SCAN single point with density of states, 2 runs (7 atoms, 8×8×8 k-mesh, 15×15×15 k-mesh for the density of states): 22 to 26 s each on 16 vCPUs (AMD EPYC).", "Of these, the runs added for the analysis of the shells (methods run: r²SCAN) used 6.9 vCPU-minutes.", "Of these, the runs added for the analysis of the Fermi level (methods run: r²SCAN) used 5.9 vCPU-minutes.", "A calculation may also rest on runs that weren't added for it."]}}